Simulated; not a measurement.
{"formula": "Ni5Pt4", "space_group": "I4/mmm", "property": "magnetic ground state among collinear orders", "method": {"name": "r²SCAN", "program": "dft", "known_error": "On metals of V to Ni other than oxides and halides in our tests, it told rightly whether a magnet has a net moment or is an antiferromagnet in 82 of 96, made strong magnets' net moments 14% too large on average, and gave moments to 13 of 22 that have no magnetic order. Its competing phases and elements may have used any of our builds. Put on one zero, their energies agreed within 0.13 meV per atom in nine of ten, but about one magnetic run in fifty ended in another state."}, "notes": ["The moments are spins alone, and a site's is that within a sphere whose radius is about 0.4 of its atom's shortest bond.", "A label such as Ni1 counts that element's sites, in the structure's order.", "The values with spin–orbit coupling rest on a further run, with no atom moved and the spins started along c. All the others leave it out.", "Moments that are too large can reverse the polarisation's sign, as they do in iron.", "In our tests r²SCAN made most magnetic metals' net moments too large, a few by over half. A weak moment can be several times too large, and even a large one may not be real."], "caution": "Some of these results are doubtful; see the notes after them.", "values": {"magnetic_order": "ferromagnetic", "kind_of_order_is_decided_in_this_method": true, "net_moment_μB_per_formula_unit": 5.69, "magnetisation_T": 0.57, "site_moments_μB": {"Ni1": 0.86, "Ni2": 0.94, "Pt": 0.37}, "spin_polarisation_at_fermi_level_percent": -65, "with_spin_orbit": {"sizes_of_spin_moments_μB": {"Ni": {"from": 0.81, "to": 0.94}, "Pt": 0.35}, "net_spin_moment_μB_per_formula_unit": 5.54}, "without_it_on_the_same_k_points": {"sizes_of_spin_moments_μB": {"Ni": {"from": 0.86, "to": 0.97}, "Pt": 0.38}, "net_spin_moment_μB_per_formula_unit": 5.81}, "list_of_orders": [{"order": "parallel spins", "energy_meV_per_magnetic_atom": 0}, {"order": "spins opposed in half of the Ni2–Ni2 pairs at 2.56 Å (no moment on Pt)", "energy_meV_per_magnetic_atom": 74}, {"order": "spins opposed in all of the Ni2–Ni2 pairs at 2.56 Å (0.7 μB on Ni and no moment on Pt)", "energy_meV_per_magnetic_atom": 96}]}, "structure": {"cell": {"a": 7.957, "c": 3.681}, "sites": [["Ni", "2a", 0, 0, 0], ["Ni", "8i", 0.342, 0, 0], ["Pt", "8h", 0.3337, 0.3337, 0]], "relaxed_in": "r²SCAN", "starting_structure": "a calculated one from the Alexandria database"}, "ground_state": {"method": "r²SCAN", "program": "dft", "energy_above_hull_meV_per_atom": 57}, "notes_on_the_results": {"notes": ["By their coarse meshes of k-points, the list's energies can be several meV off.", "The polarisation is averaged over about 0.1 eV, and is negative since it favours the minority spin.", "Another structure of this formula, one from Alexandria in space group I4/mmm too but with its atoms arranged differently, lies 33 meV per atom below the crystal.", "This is the lowest state found from 12 collinear starts. The list's distances and energies, per Ni, are from rougher runs with fewer k-points, on the structure relaxed from parallel spins. With the two compared states relaxed and with the full k-points, the best other state of short period (spins opposed in all of the Ni2–Ni2 pairs at 2.56 Å) lies 96 meV per Ni higher. An order that turns over less often, as with two layers up and two down, or unevenly, as with one spin in four, lies closer to parallel spins, at +74 meV per Ni in the rougher runs, but isn't counted as the best other state. The list leaves out further states, from +105 up."]}}